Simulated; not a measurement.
{"material": "amorphous SiO₂/largely crystalline HfO₂ with an oxide layer of 75% B and 25% In", "family": "dipole layers between amorphous silica and largely crystalline hafnia", "design": {"dopant": "B", "codopant": "In", "share": 25}, "added_cations_1e14_per_cm2": {"B": 5.44, "In": 1.81}, "method": "Learned potentials made this structure. NEP89 quenched the two films, and PET-MAD relaxed them, and then, with every mass set to 25 u, melted the middle of the stack at 5000 K, held it at 3200 K for 4.5 ps, cooled it to 1400 K in 9 ps and then to 100 K, and relaxed it. r²SCAN at 500 eV (PAW, Γ point, dipole correction) then relaxed it for up to 12 steps, towards 0.12 eV/Å. Atoms tagged 0 stayed where the potentials put them, and those tagged 2 moved as one body. The undoped stacks' and crystalline oxides' values were calculated beforehand in the DFT code, with the same PAW files. A threshold shift is the vacuum step of a blank, which is the same stack with a layer of HfO₂, less this stack's.", "check_against_measurements": "This method missed its check: for six elements, differences between mean shifts were 0.32 V off, where 0.25 was allowed and predicting no change gives 0.44. That supports a large change's direction, and not its size. The other quantities are unchecked. No measured shift was compared for B. No measured shift was compared for In.", "limits": "There is no silicon channel, gate metal or fixed charge, and the layer was put at the interface by hand. The potentials have no explicit long-range electrostatics. PET-MAD's energies favour large dipoles more than r²SCAN's do, so it probably exaggerates differences between layers. The slab's free faces can set its gap. The melt's height is fixed by an assumed volume for each oxide, which the added thickness mostly repeats.", "note": "This is one small glass. Its step scatters from glass to glass by 0.6 to 1.2 V, depending on the layer, so only the mean of many is a prediction. A state's shares are as the DFT code divides it among the atoms, and another division would give other shares.", "zero_of_the_shifts": "The blank only adds HfO₂ to HfO₂, which should shift nothing, yet its vacuum step lies 0.26 ± 0.05 V from that of the stack with no layer, for an unknown cause. So the zero of these shifts is unsure by about that much, and those from the blank were mostly more negative than the measured ones. This layer's mean shift is negative from the blank and positive from the stack with no layer, so the calculation doesn't show which way it moves a threshold.", "threshold_shift_of_all_cells_V": {"mean": -0.153, "standard_error": 0.076, "cells": 126, "mean_from_the_stack_with_no_layer": 0.111}, "r2SCAN": {"vacuum_step_hafnia_less_silica_eV": -1.822, "slab_gap_eV": 3.941, "highest_filled_state_shares": {"O": 0.95, "Si": 0.03, "Hf": 0.0, "B": 0.0, "In": 0.01}, "lowest_empty_state_shares": {"O": 0.5, "Si": 0.02, "Hf": 0.03, "B": 0.03, "In": 0.43}, "threshold_shift_V": 0.533, "largest_force_left_eV_per_angstrom": 1.125, "dopants": {"B": {"effective_coordination_number": 2.96, "oxygen_bond_angstrom": 1.374, "share_of_its_oxygens_on_Si": 0.38, "share_of_its_oxygens_on_Hf": 0.5}, "In": {"effective_coordination_number": 4.74, "oxygen_bond_angstrom": 2.114, "share_of_its_oxygens_on_Si": 0.27, "share_of_its_oxygens_on_Hf": 0.64}}, "Si_O_Si_bridges": 43, "oxygens_on_one_Si": 10, "O_O_bonds": 0}, "structure_from_the_learned_potentials": {"cell_angstrom": [10.5, 10.5, 29.0], "elements": "O O O Si O Si Si Si Si O O O Si O O Si O O Si O Si O O Si O Si O Si O Si O O O O O Si O O Si O Si O O O O O O Si O O O O O O O Si O Si Si Si Si O Si O O O O O Si O O O O Hf O Hf Hf O O O O O O O O O Hf Hf O O O Hf O Hf O O O O Hf O Hf O O O Hf O Hf Hf O O O O Hf Hf Hf O Hf Hf O Hf O O O Hf Hf Hf O O O Hf O Hf O O O O O O O O Hf O O O O O B O B B O B In O O O O B O B O O In O", "tags": "10100111100101111100001100001000111111010101001000010001111010110101010022122122122221112121112222212211211121221221111211112212122111212111122211111111111111111111", "positions_angstrom": [[2.893, 5.159, 10.374], [8.64, 5.703, 7.737], [1.742, 9.663, 9.238], [5.654, 4.928, 6.927], [6.681, 10.021, 9.036], [6.216, 1.056, 9.32], [1.285, 0.993, 14.722], [3.408, 6.41, 11.276], [1.61, 4.797, 9.45], [6.353, 4.644, 8.373], [8.553, 8.902, 7.618], [1.59, 1.428, 13.157], [1.719, 0.686, 8.718], [8.458, 0.253, 12.22], [9.593, 5.194, 12.257], [9.584, 9.734, 11.558], [4.952, 1.045, 10.329], [0.592, 10.177, 11.724], [2.967, 1.622, 6.148], [2.766, 3.223, 5.838], [8.082, 9.222, 9.116], [2.188, 3.916, 8.206], [7.386, 7.951, 10.049], [1.799, 0.701, 11.69], [8.873, 7.211, 5.589], [7.969, 4.474, 8.583], [9.904, 9.843, 5.577], [2.728, 4.519, 6.791], [6.98, 3.15, 17.935], [0.227, 0.651, 6.118], [0.451, 7.987, 6.959], [4.494, 1.259, 5.655], [7.47, 4.656, 15.873], [9.301, 9.811, 9.951], [8.387, 4.528, 10.107], [2.791, 8.494, 9.442], [1.742, 1.46, 10.202], [6.839, 7.231, 12.652], [8.563, 2.838, 6.196], [3.214, 10.412, 11.825], [8.208, 5.837, 6.166], [7.339, 1.79, 10.264], [2.876, 1.287, 7.743], [5.053, 4.051, 14.41], [8.455, 3.114, 7.809], [5.592, 3.574, 6.061], [3.028, 6.095, 12.822], [9.53, 8.482, 6.405], [0.432, 0.506, 7.734], [6.58, 5.996, 6.118], [1.726, 0.815, 5.456], [2.487, 7.662, 10.796], [4.114, 5.325, 7.052], [0.811, 6.047, 8.745], [7.326, 1.817, 5.78], [9.922, 5.234, 13.819], [5.661, 9.282, 11.679], [4.511, 10.11, 10.915], [6.26, 7.78, 11.267], [1.43, 6.865, 7.493], [7.944, 1.75, 11.8], [1.761, 5.754, 6.342], [9.595, 4.095, 11.081], [0.512, 4.031, 10.334], [8.563, 4.352, 5.51], [4.967, 6.767, 10.97], [5.712, 1.647, 7.894], [4.219, 9.195, 9.599], [5.797, 2.002, 6.323], [9.469, 8.334, 12.279], [2.737, 7.598, 8.123], [9.898, 2.016, 5.814], [8.348, 3.078, 21.73], [9.822, 10.077, 23.115], [4.816, 7.246, 17.157], [9.824, 3.077, 23.115], [1.984, 8.327, 22.012], [2.833, 4.967, 14.892], [0.618, 4.825, 23.482], [3.098, 6.577, 21.727], [7.36, 10.074, 17.922], [5.818, 6.579, 21.533], [8.676, 1.328, 23.543], [3.425, 4.827, 23.541], [8.346, 6.58, 21.731], [9.523, 3.261, 17.747], [5.727, 3.187, 19.444], [3.134, 8.374, 18.227], [0.617, 8.328, 23.485], [9.569, 3.809, 14.458], [5.817, 10.078, 21.534], [5.916, 9.993, 19.355], [1.798, 4.806, 19.867], [0.494, 6.534, 19.357], [0.571, 3.076, 21.527], [5.866, 1.327, 23.49], [3.1, 3.078, 21.727], [8.677, 8.33, 23.544], [4.571, 3.076, 23.117], [9.721, 1.185, 19.246], [7.235, 1.329, 22.019], [3.424, 1.328, 23.54], [2.116, 6.516, 17.928], [9.304, 2.636, 11.693], [7.236, 4.828, 22.017], [9.878, 8.422, 19.457], [5.716, 6.651, 19.467], [0.628, 10.182, 19.304], [0.568, 10.076, 21.528], [4.09, 2.488, 18.659], [0.569, 6.578, 21.528], [8.678, 4.83, 23.542], [8.578, 8.389, 18.001], [7.233, 8.329, 22.02], [1.987, 4.826, 22.012], [4.522, 10.228, 17.928], [2.901, 4.548, 18.087], [3.96, 1.434, 16.904], [7.054, 4.948, 19.845], [4.568, 10.077, 23.118], [1.962, 9.858, 17.853], [6.644, 6.862, 15.471], [9.543, 6.533, 17.761], [8.392, 4.798, 18.172], [1.986, 1.328, 22.011], [9.822, 6.578, 23.114], [6.986, 6.679, 17.766], [5.866, 4.827, 23.487], [6.616, 1.331, 19.883], [4.569, 6.576, 23.117], [5.821, 3.077, 21.533], [6.639, 2.888, 14.868], [8.504, 2.011, 15.57], [4.56, 8.293, 19.66], [3.424, 8.327, 23.539], [1.854, 8.261, 19.864], [0.617, 1.328, 23.482], [4.576, 5.03, 19.18], [2.673, 0.9, 15.511], [3.916, 3.684, 16.45], [0.375, 2.968, 19.354], [3.096, 10.078, 21.728], [8.346, 10.078, 21.731], [5.865, 8.327, 23.492], [1.656, 1.328, 19.945], [9.782, 4.854, 19.654], [9.935, 9.67, 15.892], [0.304, 10.155, 14.95], [2.268, 5.634, 13.849], [6.048, 6.94, 16.732], [7.135, 8.289, 19.775], [3.974, 4.241, 15.183], [8.174, 8.185, 13.782], [5.62, 1.564, 15.855], [7.018, 2.319, 13.001], [8.849, 8.837, 15.616], [0.404, 2.162, 15.405], [9.671, 2.657, 15.192], [1.621, 3.132, 17.844], [7.604, 5.846, 15.288], [0.896, 5.847, 13.98], [9.948, 9.885, 17.268], [8.328, 1.46, 17.694], [8.739, 6.196, 14.539]]}, "structure_after_r2SCAN": {"cell_angstrom": [10.5, 10.5, 29.0], "elements": "O O O Si O Si Si Si Si O O O Si O O Si O O Si O Si O O Si O Si O Si O Si O O O O O Si O O Si O Si O O O O O O Si O O O O O O O Si O Si Si Si Si O Si O O O O O Si O O O O Hf O Hf Hf O O O O O O O O O Hf Hf O O O Hf O Hf O O O O Hf O Hf O O O Hf O Hf Hf O O O O Hf Hf Hf O Hf Hf O Hf O O O Hf Hf Hf O O O Hf O Hf O O O O O O O O Hf O O O O O B O B B O B In O O O O B O B O O In O", "tags": "10100111100101111100001100001000111111010101001000010001111010110101010022122122122221112121112222212211211121221221111211112212122111212111122211111111111111111111", "positions_angstrom": [[2.857, 5.158, 10.401], [8.64, 5.703, 7.737], [1.737, 9.668, 9.275], [5.654, 4.928, 6.927], [6.681, 10.021, 9.036], [6.241, 1.065, 9.311], [1.57, 1.182, 14.492], [3.482, 6.393, 11.247], [1.603, 4.784, 9.435], [6.353, 4.644, 8.373], [8.553, 8.902, 7.618], [1.775, 1.715, 12.956], [1.719, 0.686, 8.718], [8.491, 0.23, 12.182], [9.927, 5.275, 12.105], [9.677, 9.797, 11.48], [4.999, 1.044, 10.345], [0.61, 10.393, 11.711], [2.967, 1.622, 6.148], [2.766, 3.223, 5.838], [8.082, 9.222, 9.116], [2.188, 3.916, 8.206], [7.414, 7.939, 9.991], [1.888, 0.813, 11.598], [8.873, 7.211, 5.589], [7.969, 4.474, 8.583], [9.904, 9.843, 5.577], [2.728, 4.519, 6.791], [7.556, 3.393, 17.602], [0.227, 0.651, 6.118], [0.451, 7.987, 6.959], [4.494, 1.259, 5.655], [7.704, 4.77, 15.519], [9.325, 9.836, 9.899], [8.404, 4.545, 10.112], [2.804, 8.502, 9.437], [1.818, 1.526, 10.122], [7.01, 7.246, 12.548], [8.563, 2.838, 6.196], [3.227, 10.409, 11.776], [8.208, 5.837, 6.166], [7.388, 1.785, 10.236], [2.876, 1.287, 7.743], [5.256, 4.174, 13.968], [8.455, 3.114, 7.809], [5.592, 3.574, 6.061], [3.24, 6.088, 12.823], [9.53, 8.482, 6.405], [0.432, 0.506, 7.734], [6.58, 5.996, 6.118], [1.726, 0.815, 5.456], [2.571, 7.666, 10.805], [4.114, 5.325, 7.052], [0.811, 6.047, 8.745], [7.326, 1.817, 5.78], [10.218, 5.305, 13.671], [5.66, 9.229, 11.649], [4.538, 10.102, 10.886], [6.307, 7.758, 11.21], [1.43, 6.865, 7.493], [7.973, 1.744, 11.777], [1.761, 5.754, 6.342], [9.651, 4.096, 11.032], [0.5, 3.921, 10.2], [8.563, 4.352, 5.51], [5.038, 6.727, 10.908], [5.712, 1.647, 7.894], [4.227, 9.22, 9.551], [5.797, 2.002, 6.323], [9.658, 8.364, 12.144], [2.737, 7.598, 8.123], [9.898, 2.016, 5.814], [8.956, 3.323, 21.311], [10.43, 10.322, 22.695], [5.212, 7.264, 16.933], [10.432, 3.322, 22.695], [2.593, 8.572, 21.592], [3.278, 5.268, 15.051], [1.226, 5.07, 23.063], [3.706, 6.822, 21.308], [7.885, 10.294, 17.55], [6.427, 6.824, 21.114], [9.285, 1.573, 23.124], [4.034, 5.072, 23.122], [8.954, 6.825, 21.311], [10.17, 3.524, 17.38], [6.238, 3.344, 19.051], [3.706, 8.617, 17.884], [1.225, 8.573, 23.066], [9.835, 3.876, 14.248], [6.426, 10.322, 21.114], [6.431, 10.259, 18.945], [2.35, 5.078, 19.368], [0.991, 6.796, 18.975], [1.18, 3.321, 21.107], [6.474, 1.572, 23.07], [3.708, 3.322, 21.307], [9.286, 8.574, 23.124], [5.18, 3.321, 22.698], [10.345, 1.454, 18.855], [7.843, 1.573, 21.599], [4.033, 1.573, 23.121], [2.53, 6.883, 17.499], [9.304, 2.684, 11.72], [7.845, 5.073, 21.597], [10.388, 8.642, 19.136], [6.198, 6.814, 19.094], [1.147, 10.4, 18.924], [1.177, 10.321, 21.108], [4.86, 2.114, 18.541], [1.178, 6.823, 21.109], [9.286, 5.075, 23.123], [9.056, 8.589, 17.673], [7.841, 8.574, 21.601], [2.595, 5.07, 21.592], [5.082, 10.12, 17.432], [3.459, 5.027, 17.53], [4.064, 1.336, 16.855], [7.598, 5.204, 19.461], [5.177, 10.322, 22.698], [2.618, 10.267, 17.518], [6.927, 6.984, 15.146], [10.04, 6.75, 17.426], [8.967, 5.005, 17.85], [2.594, 1.572, 21.591], [10.43, 6.823, 22.695], [7.461, 6.905, 17.4], [6.475, 5.071, 23.068], [7.38, 1.546, 19.489], [5.178, 6.821, 22.698], [6.429, 3.321, 21.113], [6.719, 2.977, 14.793], [8.704, 2.131, 15.368], [5.065, 8.47, 19.351], [4.032, 8.572, 23.12], [2.385, 8.551, 19.458], [1.225, 1.573, 23.063], [5.048, 5.15, 18.849], [2.978, 1.163, 15.212], [4.965, 4.336, 16.329], [1.087, 3.232, 18.901], [3.705, 10.322, 21.308], [8.954, 10.323, 21.311], [6.473, 8.572, 23.073], [2.242, 1.565, 19.522], [10.345, 5.076, 19.317], [10.385, 9.776, 15.594], [0.717, 10.249, 14.625], [2.562, 5.711, 13.922], [6.45, 7.061, 16.434], [7.629, 8.539, 19.375], [4.544, 4.596, 15.027], [8.324, 8.313, 13.623], [5.702, 1.688, 15.77], [7.031, 2.256, 12.969], [9.257, 8.977, 15.382], [0.587, 2.196, 15.273], [9.88, 2.735, 14.981], [2.525, 3.299, 17.432], [7.884, 5.949, 14.966], [1.196, 5.802, 14.057], [10.533, 9.966, 16.962], [8.823, 1.697, 17.471], [9.074, 6.329, 14.338]]}, "run_times": ["melt and quench of 2 cells with the learned potential PET-MAD, 64 runs (164 atoms): 2,029 to 5,369 s each on 4 vCPUs (AMD EPYC, Intel Xeon).", "r²SCAN relaxation, 127 runs (164 atoms): 110 to 740 s each on 16 vCPUs (AMD EPYC, Intel Xeon).", "HSE06 single point, 4 runs (164 atoms): 589 to 679 s each on 16 vCPUs (AMD EPYC)."]}